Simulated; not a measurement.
{"formula": "Y2MgSe4", "space_group": "Fd-3m", "property": "point defect", "of": {"defect": "Y on Mg's site"}, "method": {"name": "r²SCAN+rVV10 supercell at one k-point, searched from several starting structures in PBEsol, corrected for its size, and set against HSE06's band edges", "program": "VASP 6.6.1, with our DFT code for the band edges and the permittivity, and pydefect 0.10.1 for the correction", "known_error": "This sort of defect wasn't checked systematically, but donors' levels deeper than 0.1 eV were 0.4 eV from measured ones on average, and anion vacancies' 0.6 eV; formation energies were 0.5 eV off for Schottky and Frenkel pairs, nearly all in halides, and a like calculation of neutral oxygen vacancies was 0.8 eV off."}, "notes": ["Charges from +1 to −1 were calculated, in a supercell of 56 atoms whose images lie 11.6 Å apart. There, at one mean-value k-point, away from Γ, VASP relaxed nine defect structures with PBEsol, and then, with r²SCAN+rVV10, the best at each charge that the defect held. A relaxation stops, often at its first step in the second functional, once it is predicted to gain under 4 meV more in the first or 8 meV in the second, and that gain is counted. One that runs out of steps may have up to 50 meV left. The size correction (after Kumagai and Oba) uses a static permittivity of 12.1.", "Only the nearest neighbours are listed, so longer bonds may be left out.", "The remaining notes are on the crystal's structure and ground state.", "The gap in r²SCAN+rVV10 is typically 20 to 30% too narrow, by our tests."], "caution": "Some of these results are doubtful; see the notes after them.", "values": {"host_band_gap_eV": 2.17, "stable_charges": [1, 0], "transition_levels": [{"charges": "+1/0", "above_valence_band_eV": 2.13, "below_conduction_band_eV": 0.04, "kind": "shallow donor"}], "formation_energy_with_fermi_level_at_valence_band_top_eV": {"+1": -1.33, "0": 0.8}, "formation_energy_with_fermi_level_in_mid_gap_eV": -0.25, "growth_for_these_energies": {"favours_the_defect": "most", "chemical_potentials_from_elements_at_0_K_eV": {"Y": -1.99, "Mg": -0.62}, "in_equilibrium_with": ["the phases into which the crystal would decompose, in its place", "solid MgSe from the Materials Project", "solid Y₂Se₃ from the Materials Project", "solid Y₃Se₄ (structure by analogy)"]}, "opposite_growth": {"chemical_potentials_from_elements_at_0_K_eV": {"Y": -5.13, "Mg": -2.71}, "in_equilibrium_with": ["the phases into which the crystal would decompose, in its place", "solid MgSe from the Materials Project", "solid Y₂Se₃ from the Materials Project", "solid Y₈Se₁₅ (structure by analogy)"], "adds_to_formation_energy_eV": 1.04}}, "structure": {"origin_choice": 2, "cell": {"a": 11.588}, "sites": [["Y", "16c", 0, 0, 0], ["Mg", "8b", 0.375, 0.375, 0.375], ["Se", "32e", 0.2459, 0.2459, 0.2459]], "relaxed_in": "r²SCAN+rVV10", "starting_structure": "a calculated one from the Materials Project"}, "ground_state": {"method": "r²SCAN+rVV10", "program": "our DFT code", "energy_above_hull_meV_per_atom": 7, "magnetic_order": "none"}, "notes_on_the_results": {"notes": ["Aligned by the mean electrostatic potential, HSE06's valence-band top lies 0.29 eV below r²SCAN+rVV10's, and its conduction-band bottom 0.11 eV above r²SCAN+rVV10's, whose gap is 1.77 eV with the supercell's settings. Unless it is said below, a deep level stays put while those edges move, so its depth changes by that edge's shift.", "The level (+1/0) is shallow: no deeper state of its electron was found by a search that began in PBEsol, and a hydrogen-like model with a calculated band mass of 0.39 free-electron masses binds it by roughly 0.036 eV.", "At a charge of +1, it has 4 Se at 2.71 Å, where Mg had 4 Se at 2.59 Å.", "These energies put the crystal 7 meV per atom above its competing phases of other formulas, which is within the functional's error, so it is taken as level with them, which narrows the chemical potentials' range or fixes them.", "At a charge of −1 the extra electrons spread widely from each of the search's usual starting structures that settled in PBEsol, whose conduction band lies too low. So three distorted starting structures were relaxed again at a k-point where that band lies 0.68 eV higher. None gave a settled structure with those electrons localised in the gap. A DX centre isn't ruled out.", "With the Fermi level less than 1.33 eV above the valence-band top its energy is below zero, so it would form until it had pushed the Fermi level back."]}, "run_times": {"this_property": ["Our DFT code, r²SCAN single point, 2 runs (14 atoms): 11 s (3×3×3 k-mesh) and 12 s (5×5×5 k-mesh) on 4 vCPUs (AMD EPYC).", "Our DFT code, r²SCAN single point with band energies, 3 runs (14 atoms): from 8 s (3×3×3 k-mesh, bands at 2 k-points) to 14 s (3×3×3 k-mesh, bands at 22 k-points) on 4 vCPUs (AMD EPYC), summing to 35 s.", "Our DFT code, HSE06 single point (14 atoms, 3×3×3 k-mesh): 29 s on 16 vCPUs (AMD EPYC).", "Our DFT code, r²SCAN DFPT Γ-point phonons, permittivity and Born charges with their ground state (14 atoms, 4×4×4 k-mesh, further k-points of its own for the field's response): 64 s on 16 vCPUs (AMD EPYC).", "pydefect, finite-size charge corrections, 8 runs: 2 s each on 4 vCPUs (AMD EPYC), summing to 16 s.", "Its runs, timed or not, include those on the perfect crystal, and any on an element, but not those behind its hull of competing phases."]}}